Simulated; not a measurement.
{"formula": "Mn3VCl8", "space_group": "R-3m", "property": "Bader charges", "method": {"name": "r²SCAN+U+rVV10 (U = 1.7 eV on Mn and 1 eV on V), with Bader's analysis of the density", "program": "our DFT code", "known_error": "In our tests on over 100 crystals, our DFT code's and VASP's mean charges of an element differed by 0.01 e in the median, and by about 0.3 e at most, in perchlorates, where our DFT code's match a calculation with all the electrons."}, "notes": ["A Bader charge is not an oxidation state: in a salt it's usually smaller, and in an alloy it also counts how the atoms share the space.", "Our own script averages the atoms' charges, and gives any maximum of the density on a bond between two like atoms of a non-metal or metalloid to those atoms.", "The remaining notes are on the crystal's structure and ground state.", "In our tests on five chlorides and bromides, the gap in r²SCAN with a U was up to 1.5 eV too narrow.", "r²SCAN+U+rVV10 can choose the wrong magnetic order, or give one to a crystal that really has none."], "caution": "The crystal's structure or ground state is in some doubt; see the notes after the results.", "values": {"mean_charges_e": {"Mn": 1.45, "V": 1.45, "Cl": -0.72}, "mean_basin_volumes_Å3": {"Mn": 11.1, "V": 11.3, "Cl": 28.1}}, "structure": {"cell": {"a": 7.32, "c": 17.476}, "sites": [["Mn", "9d", 0.5, 0, 0.5], ["V", "3b", 0, 0, 0.5], ["Cl", "6c", 0, 0, 0.2465], ["Cl", "18h", 0.1642, 0.8358, 0.5796]], "relaxed_in": "r²SCAN+U+rVV10 (U = 1.7 eV on Mn and 1 eV on V)", "starting_structure": "a calculated one from the Alexandria database"}, "ground_state": {"method": "r²SCAN+U+rVV10", "program": "our DFT code", "energy_above_hull_meV_per_atom": 0, "magnetic_order": "antiferromagnetic", "kind_of_order_is_decided_in_this_method": false}, "notes_on_the_results": {"notes": ["The remaining notes are on the crystal's structure and ground state.", "The magnetic order is undecided, since the lowest states are too close to rank with confidence.", "The gap depends on the order: in r²SCAN+U+rVV10 and on the same k-points, another state, with a net moment of 12.0 μB per formula unit, has a gap that is 0.10 eV narrower."]}, "run_times": {"this_property": ["Our DFT code, r²SCAN+U+rVV10 single point with Bader charges (24 atoms, 98 k-points, spin-polarised): 46 s on 16 vCPUs (Intel Xeon)."]}}